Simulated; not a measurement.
{"formula": "CsNaFe2I8", "space_group": "P-3", "property": "effective masses", "method": {"name": "r²SCAN+U+rVV10 without spin–orbit coupling or phonons, as the bare bands' conductivity masses, averaged over each edge's carriers at 300 K", "program": "The DFT code and BoltzTraP2 26.3.1"}, "notes": ["A carrier's mass is the harmonic mean over directions.", "The distance to the next band is the least at one k-point, among the states within 0.1 eV of the edge.", "The masses are averaged over magnetic domains.", "Spin–orbit coupling on its heavy atoms can change the masses markedly.", "The moments are held in their order, which a real crystal may have lost at 300 K. Another order, even of nearly the same energy, can halve or double a heavy mass.", "These masses can depend strongly on the U, and with the same U two codes differed by a quarter in one of our tests. Real carriers in such a crystal may hop as small polarons, which are left out.", "The remaining notes are on the crystal's structure and ground state.", "In our tests on five chlorides and bromides, the gap in r²SCAN with a U was up to 1.5 eV too narrow.", "With spin–orbit coupling a gap in r²SCAN+U+rVV10 is usually too narrow, so it needn't be nearer the real one than the gap without.", "r²SCAN+U+rVV10 can choose the wrong magnetic order, or give one to a crystal that really has none."], "caution": "Some of these results are doubtful; see the notes after them.", "values": {"electron_mass_mₑ": 13, "electron_masses_by_direction_mₑ": {"in the ab plane": 9.8, "along c": 38}, "electron_density_of_states_mass_mₑ": 13, "effective_density_of_conduction_states_at_300_K_per_cm3": 1.1e+21, "distance_to_the_next_conduction_band_of_its_spin_eV": 0.0, "hole_mass_mₑ": 4.2, "hole_masses_by_direction_mₑ": {"in the ab plane": 3.9, "along c": 4.9}, "hole_density_of_states_mass_mₑ": 5.1, "effective_density_of_valence_states_at_300_K_per_cm3": 2.9e+20, "distance_to_the_next_valence_band_of_its_spin_eV": 0.0}, "structure": {"cell": {"a": 7.32, "c": 10.537}, "sites": [["Cs", "1a", 0, 0, 0], ["Na", "1b", 0, 0, 0.5], ["Fe", "2d", "1/3", "2/3", 0.246], ["I", "2d", "1/3", "2/3", 0.0038], ["I", "6g", -0.006, 0.3396, 0.3199]], "relaxed_in": "r²SCAN+U+rVV10 (U = 2.5 eV on Fe)", "starting_structure": "a calculated one from the Alexandria database"}, "ground_state": {"method": "r²SCAN+U+rVV10", "program": "dft", "energy_above_hull_meV_per_atom": 46, "magnetic_order": "antiferromagnetic"}, "notes_on_the_results": {"notes": ["The magnetic cell is twice as large as the crystal's primitive cell. That folds the bands, so the next band can be the same one, brought from another wavevector.", "The remaining notes are on the crystal's structure and ground state.", "The ground state's band edges weren't searched for again with spin–orbit coupling, so its gap with that may be too wide."], "on_the_method": {"known_error": "We have no test on magnets or on bands as narrow as its electrons' and holes', whose masses depend strongly on the functional and the U, and whose real carriers often hop as small polarons."}}, "run_times": {"this_property": ["r²SCAN+U+rVV10 single point with band energies, 6 runs (24 atoms, 48 k-points, spin-polarised): from 90 s (bands at 1 k-point) to 11 min (bands at 320 k-points) on 16 vCPUs (Intel Xeon), summing to 42 min.", "BoltzTraP2, band interpolation and Boltzmann transport (24 atoms, 44 bands, 515 irreducible k-points): 9 s on 4 vCPUs (Intel Xeon).", "Together these used 11 vCPU-hours."]}}